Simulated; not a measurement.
{"formula": "Pd2AsSe3", "space_group": "C2/m", "property": "optical response and colour of a metal", "method": {"name": "r²SCAN", "program": "dft", "known_error": "In our tests on 21 metals, its reflectance near 633 nm missed the measured one by 4 percentage points in the median, but by 19 to 28 in copper, TiN and AuAl₂, and in an earlier test by 38 in VN."}, "notes": ["The spectrum is that of independent particles, without local fields or spin–orbit coupling. The free electrons' damping isn't calculated, but taken as 0.1 eV. The transitions between bands are smeared by 0.1 eV, and their lifetimes, which would smooth peaks and dips, are left out.", "A reflectance is a flat surface's at normal incidence, and the colour is that of its mirror reflection in daylight. They and ε are means over polarisations. The film is free-standing and has that mean ε, and the sunlight is AM1.5G. The sphere is far smaller than the wavelength, and a value for a range is a mean over photon energy.", "The lowest plasmon is taken as the first energy at which ε₁ rises through zero with an ε₂ under 2, or under 5 if that zero is sharp. The strongest peak of energy loss can lie far higher. Over 8 eV ε₁ often grazes zero, so the plasmon can be many eV wide, and another zero could have counted. Its energy hasn't been tested against measurement."], "structure": {"cell": {"a": 13.446, "b": 7.501, "c": 4.729, "beta": 92.72}, "sites": [["Pd", "2a", 0, 0, 0], ["Pd", "2b", 0, 0.5, 0], ["Pd", "4e", 0.25, 0.25, 0], ["As", "4i", 0.148, 0, 0.6869], ["Se", "4i", 0.3404, 0, 0.2431], ["Se", "8j", 0.097, 0.231, 0.2759]], "relaxed_in": "r²SCAN", "starting_structure": "a calculated one from the Alexandria database"}, "values": {"unscreened_plasma_energy_of_free_electrons_eV": 3.34, "least_unscreened_plasma_energy_over_polarisations_eV": 2.52, "polarisation_of_plasmon_and_onset": "in the direction in which the crystal conducts best", "lowest_plasmon_eV": 19.75, "interband_onset_eV": null, "reflectance_percent": {"450 nm": 63, "550 nm": 65, "633 nm": 65, "650 nm": 65}, "permittivity_at_633_nm": {"ε1": -10, "ε2": 28}, "interband_ε2": {"0.5 eV": 70, "0.75 eV": 61, "1 eV": 51, "1.25 eV": 45, "1.5 eV": 38, "2 eV": 26, "3 eV": 12, "5 eV": 3.7}, "plasmonic_quality_−ε1/ε2_at_633_nm": 0.37, "colour_CIELAB": {"L*": 84, "a*": 0, "b*": 2, "C*": 2}, "sunlight_absorbed_by_an_opaque_piece_percent": 35, "daylight_through_a_10_nm_film_percent": 18, "width_of_hyperbolic_range_eV": 0.0, "absorption_of_a_small_sphere_in_water_um2_per_um3": {"400 to 700 nm": 13, "700 to 1350 nm": 3.6}, "mean_interband_ε2_from_800_to_2500_nm": 52}, "ground_state": {"method": "r²SCAN", "program": "dft", "energy_above_hull_meV_per_atom": 99, "magnetic_order": "none"}, "notes_on_the_results": {"notes": ["The free electrons' plasma energy is 3.34 eV (3.7 along b, 3.6 at 46° from a and 2.5 at 44° from c). The plasmon is given for light polarised in the direction in which the crystal conducts best. That polarisation's ε₁ first rises through zero at 6.24 eV, but with an ε₂ of 2.4 that is too damped to count as a plasmon. With such a loss a zero counts only if its width is under a fifth of its energy, and this one's width is 2.00 eV. The lowest zero that is sharp, or has little loss, is the plasmon at 19.75 eV.", "For light polarised in the direction in which the crystal conducts best, the ε₂ of the transitions between bands is already over 1 at 0.3 eV, the lowest energy that is looked at, so no onset is given. A clear window, in which it stays under 1 just above the plasmon, is looked for only where the plasmon lies under 5 eV.", "At 633 nm, by axis, ε is −16 + 28i at 40° from c, −16 + 34i along b and 1.3 + 21i at 37° from a. Depending on the polarisation, the reflectance runs from 54 to 71%, a contrast of 17 points.", "The absorption of a small sphere of it in water has no strong, clear peak between 0.5 and 5 eV, but rises to 144 μm² per μm³ by 5 eV. The sphere's plasmon needs ε₁ near −3.5 and a small ε₂.", "From 0.44 eV to 2.30 eV, ε₁ is negative for one polarisation and positive for another, and that is the widest of several such stretches. But to count as hyperbolic it has to be larger in size than ε₂ in both, and no such range is 0.05 eV wide. Within that stretch it comes nearest at 1.37 eV, where ε is −14 + 52i at 43° from c and 6.9 + 26i at 41° from a."]}, "run_times": {"this_property": ["r²SCAN single point with independent-particle optics (12 atoms, 243 k-points, 189 bands, k·p interpolation between the k-points): 95 s on 16 vCPUs (Intel Xeon)."]}}